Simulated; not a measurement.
{"formula": "NaV5Br12", "space_group": "P1", "property": "band gap", "method": {"name": "HSE06, without phonons or spin–orbit coupling", "program": "dft", "known_error": "In our tests on 44 magnetic insulators of 3d metals, HSE06 missed the measured gap, mostly an edge of absorption, by 0.7 eV on average, and was usually too wide."}, "notes": ["Whether the gap is direct is left open, since the calculated cell is nearly 3 copies of a smaller one, whose bands it folds together.", "HSE06 can hold up moments and open a false gap in a compound that is really a metal, as many with one d electron or a mixed valence are.", "The remaining notes are on the crystal's structure and ground state.", "The crystal's structure is within 0.1 Å of space group C2/m.", "r²SCAN+U+rVV10 can choose the wrong magnetic order, or give one to a crystal that really has none.", "With a U, an order of the d orbitals can distort a crystal far more than it really does."], "caution": "The crystal's structure or ground state is in some doubt; see the notes after the results.", "values": {"band_gap_eV": 1.34, "gap_type": null, "least_direct_gap_eV": null, "sizes_of_the_largest_moments_within_atomic_spheres_μB": {"V": 2.59}}, "structure": {"cell": {"a": 6.606, "b": 6.618, "c": 12.62, "alpha": 95.1, "beta": 94.88, "gamma": 119.94}, "sites": [["Na", "1a", 0, 0, 0], ["V", "1a", 0.1665, 0.834, 0.5], ["V", "1a", 0.3325, 0.6648, 1], ["V", "1a", 0.5004, 0.5003, 0.5], ["V", "1a", 0.6657, 0.3314, 0], ["V", "1a", 0.8337, 0.1666, 0.4999], ["Br", "1a", 0.0486, 0.4071, 0.1216], ["Br", "1a", 0.1276, 0.1276, 0.3797], ["Br", "1a", 0.2055, 0.539, 0.6185], ["Br", "1a", 0.3179, 0.3259, 0.8784], ["Br", "1a", 0.4009, 0.0316, 0.1219], ["Br", "1a", 0.4622, 0.794, 0.3814], ["Br", "1a", 0.54, 0.2075, 0.6192], ["Br", "1a", 0.5901, 0.9503, 0.878], ["Br", "1a", 0.6754, 0.6827, 0.1215], ["Br", "1a", 0.7938, 0.4599, 0.3808], ["Br", "1a", 0.8722, 0.8738, 0.6203], ["Br", "1a", 0.9668, 0.6017, 0.8785]], "relaxed_in": "r²SCAN+U+rVV10 (U = 1 eV on V)", "starting_structure": "a guess, made by putting other elements into another crystal's structure, and relaxing or resizing it with learned potentials"}, "ground_state": {"method": "r²SCAN+U+rVV10", "program": "dft", "energy_above_hull_meV_per_atom": 8, "band_gap_eV": 0.23, "magnetic_order": "ferrimagnetic", "kind_of_order_is_decided_in_this_method": false}, "notes_on_the_results": {"notes": ["The remaining notes are on the crystal's structure and ground state.", "The crystal's relaxation began in space group C2/m with 18 atoms in the primitive cell, and didn't keep that symmetry.", "The magnetic order is undecided, since the lowest states are too close to rank with confidence."]}, "run_times": {"this_property": ["HSE06 single point with band energies, 2 runs (18 atoms, 24 k-points, spin-polarised): 3.3 min (bands at 4 k-points) and 3.3 min (bands at 7 k-points) on 32 vCPUs (Intel Xeon)."]}}